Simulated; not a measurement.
{"formula": "Ag3TiF7", "space_group": "R3m", "property": "effective masses", "method": {"name": "r²SCAN without spin–orbit coupling or phonons, as the bare bands' conductivity masses, averaged over each edge's carriers at 300 K", "program": "The DFT code and BoltzTraP2 26.3.1"}, "notes": ["A carrier's mass is the harmonic mean over directions.", "The distance to the next band is the least at one k-point, among the states within 0.1 eV of the edge.", "Coordinates of k are in the reciprocal axes of the conventional cell.", "The remaining notes are on the crystal's structure and ground state.", "r²SCAN puts Cu's and Ag's filled d levels too high, so such a compound's gap is typically 1 to 2 eV too narrow, and can close."], "caution": "Some of these results are doubtful; see the notes after them.", "structure": {"cell": {"a": 7.198, "c": 9.718}, "sites": [["Ag", "9b", 0.1387, 0.8613, 0], ["Ti", "3a", 0, 0, 0.6222], ["F", "3a", 0, 0, 0.4251], ["F", "9b", 0.1188, 0.8812, 0.7574], ["F", "9b", 0.1834, 0.8166, 0.2424]], "relaxed_in": "r²SCAN", "starting_structure": "a calculated one from the Alexandria database"}, "values": {"electron_mass_mₑ": 0.72, "electron_masses_by_direction_mₑ": {"in the ab plane": 0.82, "along c": 0.58}, "electron_density_of_states_mass_mₑ": 0.71, "effective_density_of_conduction_states_at_300_K_per_cm3": 1.5e+19, "conduction_bottom_at": "Γ", "distance_to_the_next_conduction_band_eV": 0.72, "hole_mass_mₑ": 12, "hole_masses_by_direction_mₑ": {"in the ab plane": 12, "along c": 10}, "hole_density_of_states_mass_mₑ": 24, "effective_density_of_valence_states_at_300_K_per_cm3": 3e+21, "valence_top_at": "zone-boundary point k = (0.5, 0, 0.5)", "distance_to_the_next_valence_band_eV": 0.0}, "ground_state": {"method": "r²SCAN", "program": "dft", "energy_above_hull_meV_per_atom": 31, "magnetic_order": "none"}, "notes_on_the_results": {"notes": ["The gap of these bands, 1.96 eV, is well under HSE06's with spin–orbit coupling, 3.31, so their edges may be other states than the real ones, or have other shapes."], "on_the_method": {"known_error": "We have no test on bands as narrow as its holes', whose masses depend strongly on the functional, and whose real carriers often hop as small polarons."}}, "run_times": {"this_property": ["r²SCAN single point with band energies, 2 runs (11 atoms, 80 k-points): 16 s (bands at 58 k-points) and 16 s (bands at 87 k-points) on 4 vCPUs (AMD EPYC).", "r²SCAN single point with band energies, 3 runs (11 atoms, 80 k-points): from 16 s (bands at 286 k-points) to 17 s (bands at 320 k-points) on 16 vCPUs (AMD EPYC), summing to 50 s.", "BoltzTraP2, band interpolation and Boltzmann transport (11 atoms, 7 bands, 391 irreducible k-points): 10 s on 4 vCPUs (AMD EPYC).", "Together these used 16 vCPU-minutes."]}}